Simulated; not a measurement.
{"formula": "TiTc", "space_group": "Pm-3m", "property": "electron–phonon coupling and superconductivity", "method": {"name": "Harmonic phonons and their coupling to the electrons by linear response in r²SCAN, without spin–orbit coupling, and then the isotropic Eliashberg equations, with an assumed μ* of 0.13, the conventional value (arXiv:cond-mat/9604124), which we take at the phonons' root mean square energy", "program": "dft", "known_error": "In our tests on 39 superconductors it gave 0.3 to 5.5 times the measured transition temperature, and typically 1.3 times, on 20 its λ was typically 1.5 times the value inferred from experiment, and a few metals that hardly superconduct, or don't, got transitions of up to 12 K."}, "notes": ["The mesh of phonons stands for a supercell 13 Å wide. The electrons' smearing of 0.4 eV, with which the phonons were calculated, can hide a weak charge-density wave. For the sums over the Fermi surface, the phonons and their coupling were interpolated onto a much denser mesh.", "Our own script gets the gap at 0 K, which is Δ and not 2Δ, from the isotropic transition by Mitrović's fit, the coherence length from that gap, and the penetration depth from λ and the plasma energy, as means over directions for a crystal without defects."], "caution": "Some of these results are doubtful; see the notes after them.", "structure": {"cell": {"a": 3.09}, "sites": [["Ti", "1a", 0, 0, 0], ["Tc", "1b", 0.5, 0.5, 0.5]], "relaxed_in": "r²SCAN", "starting_structure": "a measured one from the Crystallography Open Database"}, "values": {"electron_phonon_coupling_lambda": 0.45, "lambda_by_the_element_that_moves": {"Ti": 0.19, "Tc": 0.26}, "three_lowest_branches_share_of_lambda_percent": 63, "most_strongly_coupled_share_of_the_zone_that_gives_half_of_lambda_percent": 41, "superconducting_temperature_K": 0.88, "superconducting_temperature_at_other_mu_star_K": {"0.10": 1.7, "0.16": 0.37}, "superconducting_temperature_anisotropic_K": 0.98, "superconducting_temperature_by_mcmillans_formula_K": 1.0, "superconducting_temperature_by_allen_and_dynes_formula_K": 1.0, "superconducting_gap_meV": 0.13, "london_penetration_depth_nm": 31, "coherence_length_nm": 710, "sommerfeld_coefficient_with_phonon_enhancement_mJ_per_K2_per_mol_of_formula_units": 5.3, "states_of_both_spins_at_fermi_level_per_eV_per_atom": 0.78, "plasma_energy_eV": 7.7, "root_mean_square_fermi_speed_1e6_m_per_s": 0.66, "coupling_weighted_logarithmic_mean_phonon_energy_meV": 22, "coupling_weighted_root_mean_square_phonon_energy_meV": 24, "lambda_times_mean_square_phonon_energy_meV2": 260, "phonon_energy_below_which_half_of_lambda_lies_meV": 22, "highest_phonon_energy_meV": 39}, "ground_state": {"method": "r²SCAN", "program": "dft", "energy_above_hull_meV_per_atom": 0, "magnetic_order": "none"}, "notes_on_the_results": {"notes": ["The anisotropic transition temperature is from equations that let the gap vary over the Fermi surface, and follow the density of states away from the Fermi level. At a quarter of that temperature, the middle 90% of the states at the Fermi level have gaps of 0.126 to 0.184 meV, a spread of 41% of their mean. With a transition under 1 K, that spread is unsure, and isn't among the values.", "With an eighth of the points on the mesh for the Fermi surface, λ comes out within 1%, and the transition within 0.1 K. The full mesh's density of states is within 3% of the converged one. The phonons' own mesh wasn't refined. At q = (0.5, 0, 0) and q = (0.5, 0.5, 0) in the reciprocal axes of the cell that is given, where a distortion would double the primitive cell, the phonons are merely interpolated, so an instability there could be missed."]}, "run_times": {"this_property": ["r²SCAN single point (2 atoms, 500 k-points): 4 s on 4 vCPUs (AMD EPYC).", "r²SCAN relaxation, 2 runs (2 atoms): 7 s (3,456 k-points, 4 steps) and 8 s (6,750 k-points, 2 steps) on 4 vCPUs (AMD EPYC).", "r²SCAN DFPT electron–phonon coupling with its ground state, Boltzmann resistivity and Eliashberg equations (2 atoms, 1,458 k-points, 54-point q-mesh, 21,296-point fine k- and q-mesh): 3.3 min on 16 vCPUs (AMD EPYC).", "Together these used 54 vCPU-minutes."]}}